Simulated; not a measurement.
{"formula": "ZrSnS2", "space_group": "R-3m", "property": "Mössbauer parameters", "of": {"nucleus": "119Sn"}, "method": {"name": "r²SCAN", "program": "dft", "known_error": "In our tests its isomer shifts missed 27 measured ones by 0.12 mm/s on average, and its splittings were typically a quarter off, and too large for tin(II)."}, "notes": ["The parameters are for atoms at rest. Velocities are for the γ ray of 23.87 keV. The splitting has the sign of eQVzz, for the excited level's tabulated quadrupole moment Q of −132 mb (Stone, IAEA, INDC(NDS)-0833, 2021).", "The isomer shift is against CaSnO₃ or SnO₂, from the density at the nucleus by a straight line that is fitted to the measured shifts of 27 sites. How well it ranks similar crystals hasn't been tested.", "Spin–orbit coupling is left out, which can move the gradients at and beside Sn. In our tests it moved some heavy elements' by next to nothing, and Bi's in Bi₂Se₃ by over half."], "values": {"sites": {"Sn": {"isomer_shift_mm_per_s": 3.2, "quadrupole_splitting_mm_per_s": -1.36, "Vzz_1e21_V_per_m2": 16.4, "asymmetry": 0, "Vzz_axis": "along c (towards a neighbouring S)"}}}, "structure": {"cell": {"a": 3.565, "c": 26.252}, "sites": [["Zr", "3a", 0, 0, 0], ["Sn", "3b", 0, 0, 0.5], ["S", "6c", 0, 0, 0.3919]], "relaxed_in": "r²SCAN", "starting_structure": "a calculated one from the Alexandria database"}, "ground_state": {"method": "r²SCAN", "program": "dft", "energy_above_hull_meV_per_atom": 114, "magnetic_order": "none"}, "notes_on_the_results": {"notes": ["By Löwdin's projections, Sn's valence shell holds 1.79 s and 2.03 p electrons, of which the p orbital along the axis of Vzz holds 0.51 electrons, and the two across it 0.76 each on average. These counts move charge from anions to cations, so they compare only between sites with like neighbours, and to about 0.03 electron. In our tests such counts followed large changes of a gradient, but not always those of about 10%. In a few test crystals an s electron was worth about +3.6 mm/s of shift, and a p electron −0.4."]}, "run_times": {"this_property": ["r²SCAN single point with electric field gradients, 2 runs (4 atoms): 7 s (5,488 k-points) and 11 s (12,250 k-points) on 16 vCPUs (AMD EPYC).", "r²SCAN single point (4 atoms, 2,700 k-points): 18 s on 4 vCPUs (AMD EPYC).", "Together these used 6.0 vCPU-minutes."]}}